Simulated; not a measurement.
{"material": "amorphous Hf₇₆Ti₁₃La₁₁ oxide", "nominal_atomic_percent": {"Hf": 25.81, "La": 3.74, "O": 66.04, "Ti": 4.41}, "how_its_cells_were_made": "The learned potential PET-MAD-S 1.6 cooled 6 melts of about 101 atoms (starting temperature 4000 to 4500 K) at 88 to 99 K/ps, with its pressure corrected to DFT's, to 45% of their starting temperature, and then to 300 K in a few ps. VASP, in r²SCAN+rVV10 without spin, then relaxed each glass's atoms and volume at 0 K. Springs kept the hot anions from pairing. So fast a quench leaves more disorder than a real glass has, and the composition may really crystallise or unmix.", "cell": "Number 1 of 6. One cell's values scatter about the glass's.", "atoms_in_the_cell": {"Hf": 26, "La": 4, "O": 66, "Ti": 4}, "structure": {"method": "A learned potential's quench, last relaxed in r²SCAN+rVV10 by our DFT code.", "cubic_cell_side_angstrom": 10.914, "positions_angstrom": {"Hf": [[6.97, 10.78, 0.9], [5.96, 7.07, 6.43], [8.88, 6.87, 5.53], [0.86, 0.62, 4.81], [0.99, 4.17, 0.95], [8.84, 6.2, 2.21], [7.93, 10.2, 5.74], [4.71, 1.36, 5.89], [4.86, 8.18, 0.77], [3.6, 6.72, 4.09], [7.14, 6.13, 10.03], [0.6, 2.87, 8.28], [1.02, 7.34, 1.48], [3.01, 2.89, 3.28], [0.02, 10.61, 7.87], [6.58, 3.0, 0.28], [9.57, 9.61, 2.98], [9.31, 2.27, 6.09], [1.92, 9.4, 10.38], [4.2, 4.96, 1.15], [3.12, 9.76, 6.81], [9.21, 2.48, 2.87], [3.34, 4.43, 6.68], [0.8, 7.97, 5.07], [8.57, 9.19, 9.75], [0.65, 4.47, 4.86]], "La": [[0.06, 6.3, 8.82], [3.88, 1.73, 9.7], [6.36, 4.3, 4.18], [10.41, 0.69, 0.39]], "O": [[1.22, 4.1, 3.0], [6.44, 2.21, 9.12], [8.16, 0.36, 10.08], [1.93, 1.11, 3.08], [8.72, 7.21, 9.29], [4.31, 0.38, 7.67], [2.54, 3.16, 8.07], [7.42, 1.14, 6.64], [0.88, 9.73, 3.74], [4.59, 6.85, 2.24], [5.06, 6.42, 10.63], [4.83, 3.77, 10.47], [4.51, 8.26, 7.4], [10.63, 5.75, 1.09], [4.76, 2.15, 3.99], [8.04, 2.71, 4.62], [10.62, 4.0, 6.74], [2.06, 5.73, 5.54], [10.65, 7.21, 6.74], [9.27, 2.25, 8.2], [2.33, 5.78, 0.93], [10.36, 6.01, 4.41], [9.6, 8.74, 4.88], [3.78, 8.56, 9.91], [5.78, 10.55, 5.38], [7.64, 10.05, 3.69], [3.87, 4.76, 3.3], [7.8, 6.7, 3.82], [10.64, 2.55, 4.49], [3.01, 5.93, 8.21], [2.9, 8.64, 1.29], [2.87, 0.46, 5.55], [7.85, 1.66, 1.54], [4.94, 3.22, 6.54], [2.9, 3.22, 1.22], [3.79, 10.0, 3.34], [5.83, 9.5, 1.94], [7.5, 6.82, 0.92], [10.12, 0.59, 2.81], [10.14, 7.78, 2.4], [6.61, 9.12, 10.41], [5.93, 6.4, 8.34], [0.69, 9.55, 1.26], [1.76, 7.16, 3.36], [0.91, 9.8, 6.24], [4.68, 5.72, 5.62], [2.52, 0.2, 0.49], [8.52, 4.3, 2.6], [0.68, 1.15, 9.29], [5.54, 1.13, 0.38], [10.6, 9.64, 9.68], [7.78, 4.35, 10.31], [5.95, 4.08, 1.84], [0.55, 4.16, 9.8], [2.77, 8.23, 5.46], [8.82, 9.74, 1.0], [7.44, 5.65, 6.19], [1.96, 9.89, 8.43], [2.38, 3.21, 5.25], [5.28, 7.97, 4.57], [10.49, 2.78, 1.29], [7.51, 8.32, 6.36], [9.63, 0.35, 5.45], [1.12, 7.56, 10.33], [8.84, 10.15, 7.86], [0.45, 1.42, 6.75]], "Ti": [[5.48, 9.59, 3.81], [2.26, 10.32, 2.27], [4.22, 7.07, 8.85], [7.74, 1.28, 8.48]]}}, "density": {"method": "The volume that VASP's r²SCAN+rVV10 gave after the learned potential's quench.", "known_error": "It was 4% from the measured density (root mean square) in 45 oxide glasses and dense films.", "g_per_cm3": 8.23}, "thermal_conductivity": {"method": "Calculated by the harmonic theory of Allen and Feldman, in r²SCAN+rVV10 without spin, by our plane-wave PAW DFT code. That relaxed the cell's atoms again at its volume, to 0.003 eV/Å, and found its force constants by perturbation theory, at 500 eV and Γ. They were interpolated to 4×4×4 wavevectors, with the long-ranged forces of the Born charges. A mode's diffusivity sums its couplings to the others by the heat flux, and we gave that sum's delta function a Gaussian's standard deviation of 1.1 meV, which is four spacings of the lower half of the modes. The modes have Bose–Einstein statistics, and the structure is frozen at every temperature. Anharmonicity, the long free paths of sound waves, any electrons' heat and a film's interfaces are left out.", "known_error": "It usually reads low, and it failed its check on films. For about 55 bulk oxide glasses at room temperature, it gave a median 0.8 of the measured value, and 0.65 to 1.1 for eight in ten. About a quarter of those were measured as diffusivities, which we multiplied by our own heat capacities. For 19 oxide and nitride films the median was 0.8 too, but that range was 0.5 to 1.6, and it predicted the changes between one laboratory's films no better than assuming none. In–Zn and In–Ga–Zn oxides read 0.45 to 0.75, and no oxide of Hf or Zr could be checked. Other temperatures are nearly unchecked, and the cold values can be much lower still, as Si₃N₄'s was at 100 K.", "cautions": ["Some of these results are doubtful; see the notes after them."], "at_300_k_w_per_m_k": 0.791, "along_x_y_and_z_at_300_k_w_per_m_k": [0.749, 0.773, 0.851], "by_temperature_w_per_m_k": {"100 K": 0.389, "150 K": 0.534, "200 K": 0.647, "250 K": 0.73, "300 K": 0.791, "400 K": 0.867, "500 K": 0.91, "600 K": 0.936}, "notes_on_the_results": {"cautions": ["In this cell, some interpolated modes away from Γ are imaginary, and are left out."]}}, "dielectric_response": {"method": "Perturbation theory in r²SCAN+rVV10 by our DFT code, on a shifted 2×2×2 mesh, with the ions' part from the harmonic modes at Γ. One soft mode can dominate that part in a cell.", "known_error": "These weren't themselves checked against measurements. In 356 oxide cells both constants were a median 2% above those of a method in VASP, whose static constant erred by about 25% against measured oxides. That one was 1.6 to 1.8 times too high for five of nine films with much La or Zr, and only 0.4 to 0.6 of the four highest measured constants, those of Nb₂O₅, SrTa₂O₆, LaLuO₃ and a bismuth borate.", "electronic_dielectric_constant": 4.33, "static_dielectric_constant": 21.7, "mean_born_charges_e": {"Hf": 4.94, "La": 4.4, "O": -2.49, "Ti": 4.58}}, "run_times": ["r²SCAN+rVV10 relaxation, perturbation theory with a field and Allen–Feldman sums in our DFT code (100 atoms): 821 s on 16 vCPUs (AMD EPYC)."]}